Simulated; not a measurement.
{"material": "amorphous SiO₂/largely crystalline HfO₂ with an oxide layer of 75% Lu and 25% Dy", "family": "dipole layers between amorphous silica and largely crystalline hafnia", "design": {"dopant": "Dy", "codopant": "Lu", "share": 75}, "added_cations_1e14_per_cm2": {"Dy": 1.81, "Lu": 5.44}, "method": "Learned potentials made this structure. NEP89 quenched the two films, and PET-MAD relaxed them, and then, with every mass set to 25 u, melted the middle of the stack at 5000 K, held it at 3200 K for 4.5 ps, cooled it to 1400 K in 9 ps and then to 100 K, and relaxed it. r²SCAN in our DFT code at 500 eV (PAW, Γ point, dipole correction) then relaxed it for up to 12 steps, towards 0.12 eV/Å. Atoms tagged 0 stayed where the potentials put them, and those tagged 2 moved as one body. The undoped stacks' and crystalline oxides' values were calculated beforehand in our DFT code, with the same PAW files. A threshold shift is the vacuum step of a blank, which is the same stack with a layer of HfO₂, less this stack's. The learned potential is poor for open 4f shells, so it melted Y in place of Dy, and only the DFT relaxation tells the two apart. There Dy is trivalent, with its 4f electrons held in the core, so their levels are left out of the gap.", "check_against_measurements": "This method missed its check: for six elements, differences between mean shifts were 0.32 V off, where 0.25 was allowed and predicting no change gives 0.44. That supports a large change's direction, and not its size. The other quantities are unchecked. Measured with Dy alone, in other stacks: about −0.25 V from a 1 nm cap, of which an unknown share reached the interface (Van Elshocht et al., Journal of Vacuum Science and Technology B 27, 209, 2009). No measured shift was compared for Lu.", "limits": "There is no silicon channel, gate metal or fixed charge, and the layer was put at the interface by hand. The potentials have no explicit long-range electrostatics. PET-MAD's energies favour large dipoles more than r²SCAN's do, so it probably exaggerates differences between layers. The slab's free faces can set its gap. The melt's height is fixed by an assumed volume for each oxide, which the added thickness mostly repeats.", "note": "This is one small glass. Its step scatters from glass to glass by 0.6 to 1.2 V, depending on the layer, so only the mean of many is a prediction. A state's shares are as our DFT code divides it among the atoms, and another division would give other shares.", "caution": "Some of these results are doubtful; see the notes after them.", "zero_of_the_shifts": "The blank only adds HfO₂ to HfO₂, which should shift nothing, yet its vacuum step lies 0.26 ± 0.05 V from that of the stack with no layer, for an unknown cause. So the zero of these shifts is unsure by about that much, and those from the blank were mostly more negative than the measured ones.", "threshold_shift_of_all_cells_V": {"mean": -0.384, "standard_error": 0.072, "cells": 127, "mean_from_the_stack_with_no_layer": -0.117}, "r2SCAN": {"vacuum_step_hafnia_less_silica_eV": -1.49, "slab_gap_eV": 4.09, "highest_filled_state_shares": {"O": 0.88, "Si": 0.01, "Hf": 0.03, "Lu": 0.08, "Dy": 0.01}, "lowest_empty_state_shares": {"O": 0.39, "Si": 0.0, "Hf": 0.61, "Lu": 0.0, "Dy": 0.0}, "threshold_shift_V": 0.107, "largest_force_left_eV_per_angstrom": 0.091, "dopants": {"Dy": {"effective_coordination_number": 5.31, "oxygen_bond_angstrom": 2.255, "share_of_its_oxygens_on_Si": 0.75, "share_of_its_oxygens_on_Hf": 0.33}, "Lu": {"effective_coordination_number": 5.02, "oxygen_bond_angstrom": 2.185, "share_of_its_oxygens_on_Si": 0.24, "share_of_its_oxygens_on_Hf": 0.72}}, "Si_O_Si_bridges": 41, "oxygens_on_one_Si": 14, "O_O_bonds": 0}, "structure_from_the_learned_potentials": {"cell_angstrom": [10.5, 10.5, 29.0], "elements": "O O O O O O O O Si O Si O O O Si O Si O O Si O Si O O Si Si Si O O O Si O O O Si O Si O O O Si O O O O O O O O Si Si Si Si O Si O O O O Si O O Si O Si O Si O O O Si Si Hf O O Hf Hf O O O O Hf O O O O O Hf O Hf O O O O Hf O O Hf O Hf O Hf O O O O O O Hf O O O O Hf Hf Hf O Hf O O Hf O O O Hf O Hf O O O Hf Hf O O Hf O Hf O O O Hf O Hf O Lu Lu O Dy O Lu Lu O O O O Dy O Lu O O O Lu O O", "tags": "00101010110110110010100000011110010101010110100010100010111100111010101121212222121221211112112121121212221122221211212211212212212211211112121111111111111111111111", "positions_angstrom": [[5.346, 7.885, 5.488], [6.791, 5.822, 5.889], [6.689, 8.635, 9.403], [0.037, 2.566, 6.704], [4.898, 10.046, 11.919], [3.437, 4.273, 8.123], [8.474, 6.344, 14.734], [1.665, 0.792, 5.736], [1.596, 7.599, 10.929], [7.329, 0.612, 10.452], [1.586, 2.216, 6.498], [7.332, 5.208, 9.903], [0.116, 8.108, 11.263], [2.336, 8.826, 7.235], [7.595, 10.03, 9.249], [1.561, 3.245, 9.788], [7.77, 0.373, 6.337], [4.191, 5.452, 5.865], [7.957, 8.776, 15.662], [1.474, 7.513, 7.711], [5.249, 2.184, 12.261], [8.383, 5.905, 6.158], [7.542, 0.557, 7.932], [5.347, 9.317, 7.685], [9.937, 8.491, 5.948], [5.214, 8.133, 8.799], [2.143, 9.734, 5.873], [9.668, 1.999, 10.351], [7.998, 7.898, 11.714], [2.567, 8.862, 11.453], [9.198, 8.838, 11.232], [5.153, 6.782, 7.884], [8.458, 3.424, 8.024], [5.041, 4.826, 11.814], [2.932, 2.97, 8.938], [2.086, 6.341, 11.763], [5.375, 6.476, 6.287], [4.719, 7.504, 12.674], [8.534, 5.994, 7.783], [7.065, 0.991, 16.924], [9.028, 3.075, 6.526], [8.006, 2.212, 12.394], [9.868, 4.611, 9.826], [8.937, 9.77, 6.038], [0.366, 3.389, 12.096], [9.098, 7.178, 5.412], [3.725, 9.862, 5.432], [1.899, 6.135, 6.931], [9.036, 9.402, 9.665], [8.52, 4.809, 8.894], [4.146, 8.624, 11.683], [2.922, 4.879, 6.692], [5.168, 9.394, 6.056], [10.449, 7.977, 7.403], [5.032, 0.768, 12.988], [0.84, 8.941, 5.169], [4.522, 7.858, 10.21], [2.991, 3.505, 12.489], [6.42, 0.682, 13.961], [1.518, 3.324, 13.232], [6.382, 10.398, 5.623], [2.355, 1.893, 7.885], [7.562, 1.957, 13.924], [4.058, 2.766, 10.086], [8.609, 1.194, 11.276], [8.192, 1.866, 5.829], [4.373, 3.375, 11.589], [2.261, 3.598, 5.9], [1.721, 7.363, 9.301], [8.988, 4.465, 5.674], [0.119, 3.337, 10.491], [9.148, 7.774, 15.141], [3.952, 2.388, 23.406], [1.568, 9.311, 18.077], [2.662, 4.142, 23.776], [0.413, 0.579, 18.223], [1.286, 4.14, 22.306], [0.164, 9.391, 22.009], [7.944, 5.884, 21.815], [7.938, 9.385, 21.814], [2.134, 1.729, 17.835], [3.948, 9.388, 23.406], [7.354, 3.446, 17.715], [5.417, 5.889, 22.008], [5.102, 7.638, 23.827], [4.484, 0.376, 16.755], [2.69, 9.389, 21.823], [7.797, 5.092, 16.097], [8.79, 1.232, 14.657], [8.768, 2.207, 16.538], [5.071, 8.355, 16.009], [7.908, 7.637, 23.767], [7.02, 0.696, 20.009], [4.085, 0.294, 19.759], [1.285, 7.641, 22.307], [6.463, 9.291, 18.098], [2.657, 0.639, 23.777], [2.768, 9.284, 19.715], [1.597, 7.609, 20.201], [3.954, 5.888, 23.404], [9.434, 1.913, 18.534], [6.537, 4.14, 22.301], [9.468, 9.659, 18.61], [10.349, 7.641, 23.831], [5.104, 4.139, 23.828], [2.66, 7.642, 23.779], [2.108, 4.036, 20.016], [9.288, 4.372, 19.789], [9.197, 9.388, 23.398], [2.694, 5.892, 21.822], [0.166, 2.391, 22.01], [5.413, 9.391, 22.011], [4.72, 2.542, 18.82], [9.198, 2.39, 23.399], [2.94, 1.402, 15.697], [7.85, 9.178, 19.663], [5.1, 0.64, 23.83], [2.907, 2.195, 19.64], [7.907, 0.641, 23.763], [10.347, 0.64, 23.827], [6.362, 9.853, 15.901], [9.619, 4.052, 16.278], [7.91, 4.142, 23.776], [6.598, 7.549, 20.114], [6.53, 0.64, 22.298], [7.94, 2.398, 21.815], [5.584, 0.744, 18.461], [0.169, 5.892, 22.014], [10.351, 4.138, 23.829], [1.479, 0.632, 20.142], [1.283, 0.64, 22.305], [9.198, 5.888, 23.401], [1.963, 10.069, 15.437], [9.152, 7.528, 19.94], [6.532, 7.64, 22.297], [2.541, 6.773, 15.297], [2.729, 5.886, 19.496], [10.031, 8.544, 14.079], [3.605, 3.246, 15.859], [2.692, 2.386, 21.824], [8.003, 5.881, 19.752], [5.414, 2.391, 22.01], [8.066, 2.87, 19.659], [6.692, 4.268, 20.225], [2.961, 8.512, 16.357], [6.477, 6.502, 11.258], [1.442, 6.029, 18.019], [0.163, 0.063, 14.287], [9.331, 10.376, 12.012], [0.093, 7.727, 18.444], [0.898, 5.524, 15.987], [1.452, 4.634, 14.144], [10.399, 0.943, 16.381], [5.862, 5.545, 16.146], [3.894, 0.735, 14.06], [3.306, 5.83, 13.412], [7.296, 3.203, 14.932], [5.038, 3.918, 17.174], [3.769, 7.966, 18.632], [7.749, 6.298, 17.784], [1.457, 1.974, 14.117], [5.639, 7.149, 17.75], [4.369, 5.438, 18.502], [10.164, 7.301, 16.378]]}, "structure_after_r2SCAN": {"cell_angstrom": [10.5, 10.5, 29.0], "elements": "O O O O O O O O Si O Si O O O Si O Si O O Si O Si O O Si Si Si O O O Si O O O Si O Si O O O Si O O O O O O O O Si Si Si Si O Si O O O O Si O O Si O Si O Si O O O Si Si Hf O O Hf Hf O O O O Hf O O O O O Hf O Hf O O O O Hf O O Hf O Hf O Hf O O O O O O Hf O O O O Hf Hf Hf O Hf O O Hf O O O Hf O Hf O O O Hf Hf O O Hf O Hf O O O Hf O Hf O Lu Lu O Dy O Lu Lu O O O O Dy O Lu O O O Lu O O", "tags": "00101010110110110010100000011110010101010110100010100010111100111010101121212222121221211112112121121212221122221211212211212212212211211112121111111111111111111111", "positions_angstrom": [[5.346, 7.885, 5.488], [6.791, 5.822, 5.889], [6.658, 8.63, 9.427], [0.037, 2.566, 6.704], [4.887, 9.929, 11.755], [3.437, 4.273, 8.123], [8.349, 6.151, 14.42], [1.665, 0.792, 5.736], [1.572, 7.49, 10.907], [7.346, 0.566, 10.432], [1.586, 2.216, 6.498], [7.34, 5.198, 9.912], [0.075, 7.984, 11.161], [2.336, 8.826, 7.235], [7.579, 9.999, 9.22], [1.581, 3.264, 9.785], [7.77, 0.373, 6.337], [4.191, 5.452, 5.865], [7.995, 8.582, 15.422], [1.474, 7.513, 7.711], [5.29, 2.044, 12.191], [8.383, 5.905, 6.158], [7.542, 0.557, 7.932], [5.347, 9.317, 7.685], [9.937, 8.491, 5.948], [5.214, 8.133, 8.799], [2.143, 9.734, 5.873], [9.705, 1.931, 10.214], [7.985, 7.894, 11.685], [2.508, 8.748, 11.505], [9.199, 8.777, 11.144], [5.153, 6.782, 7.884], [8.458, 3.424, 8.024], [5.068, 4.69, 11.813], [2.932, 2.97, 8.938], [2.048, 6.209, 11.71], [5.375, 6.476, 6.287], [4.704, 7.389, 12.593], [8.534, 5.994, 7.783], [6.975, 0.741, 16.705], [9.028, 3.075, 6.526], [8.078, 2.166, 12.286], [9.863, 4.581, 9.829], [8.937, 9.77, 6.038], [0.358, 3.22, 12.043], [9.098, 7.178, 5.412], [3.725, 9.862, 5.432], [1.899, 6.135, 6.931], [9.022, 9.345, 9.585], [8.52, 4.809, 8.894], [4.102, 8.516, 11.621], [2.922, 4.879, 6.692], [5.168, 9.394, 6.056], [10.449, 7.977, 7.403], [5.09, 0.598, 12.857], [0.84, 8.941, 5.169], [4.423, 7.826, 10.136], [3.017, 3.324, 12.366], [6.516, 0.455, 13.733], [1.565, 3.09, 13.111], [6.382, 10.398, 5.623], [2.355, 1.893, 7.885], [7.584, 1.776, 13.764], [4.105, 2.688, 10.015], [8.672, 1.14, 11.175], [8.192, 1.866, 5.829], [4.423, 3.241, 11.527], [2.261, 3.598, 5.9], [1.738, 7.323, 9.285], [8.988, 4.465, 5.674], [0.119, 3.284, 10.439], [9.126, 7.518, 14.895], [3.932, 2.019, 23.184], [1.544, 8.988, 17.843], [2.643, 3.772, 23.554], [0.378, 0.245, 18.014], [1.266, 3.77, 22.084], [0.144, 9.021, 21.788], [7.924, 5.514, 21.594], [7.918, 9.016, 21.593], [2.112, 1.398, 17.642], [3.928, 9.019, 23.185], [7.372, 3.161, 17.541], [5.397, 5.52, 21.786], [5.082, 7.269, 23.605], [4.397, -0.058, 16.625], [2.67, 9.019, 21.602], [7.804, 4.874, 15.837], [8.815, 1.057, 14.49], [8.748, 1.949, 16.376], [5.125, 8.037, 15.766], [7.888, 7.268, 23.546], [6.994, 0.314, 19.812], [4.057, -0.048, 19.59], [1.265, 7.272, 22.086], [6.487, 8.96, 17.861], [2.637, 0.269, 23.556], [2.733, 8.947, 19.498], [1.583, 7.262, 19.98], [3.934, 5.519, 23.182], [9.398, 1.563, 18.349], [6.517, 3.77, 22.079], [9.45, 9.319, 18.41], [10.329, 7.272, 23.609], [5.084, 3.769, 23.607], [2.64, 7.272, 23.558], [2.11, 3.681, 19.801], [9.258, 3.994, 19.622], [9.177, 9.019, 23.177], [2.674, 5.523, 21.601], [0.146, 2.021, 21.788], [5.393, 9.021, 21.789], [4.719, 2.18, 18.615], [9.179, 2.02, 23.178], [2.925, 1.115, 15.562], [7.833, 8.812, 19.446], [5.08, 0.27, 23.609], [2.904, 1.842, 19.43], [7.887, 0.272, 23.542], [10.327, 0.27, 23.606], [6.356, 9.572, 15.665], [9.593, 3.793, 16.042], [7.89, 3.772, 23.555], [6.577, 7.184, 19.886], [6.51, 0.271, 22.077], [7.92, 2.028, 21.594], [5.544, 0.359, 18.27], [0.149, 5.522, 21.793], [10.331, 3.768, 23.608], [1.453, 0.277, 19.921], [1.263, 0.27, 22.084], [9.178, 5.518, 23.18], [1.955, 9.81, 15.213], [9.137, 7.158, 19.73], [6.513, 7.271, 22.076], [2.541, 6.532, 15.194], [2.715, 5.531, 19.296], [10.08, 8.283, 13.894], [3.644, 2.931, 15.722], [2.672, 2.017, 21.602], [7.982, 5.509, 19.526], [5.394, 2.021, 21.788], [8.024, 2.51, 19.462], [6.657, 3.919, 20.009], [3.012, 8.307, 16.17], [6.509, 6.412, 11.352], [1.393, 5.66, 17.861], [0.16, -0.17, 14.105], [9.395, 10.313, 11.906], [0.07, 7.398, 18.227], [0.9, 5.235, 15.836], [1.529, 4.38, 14.044], [10.401, 0.675, 16.188], [5.858, 5.251, 15.933], [4.021, 0.475, 13.994], [3.309, 5.653, 13.309], [7.244, 2.986, 14.785], [5.113, 3.589, 17.002], [3.76, 7.67, 18.402], [7.743, 5.997, 17.565], [1.526, 1.71, 13.945], [5.622, 6.829, 17.533], [4.359, 5.11, 18.304], [10.062, 6.932, 16.152]]}, "notes_on_the_results": {"known_limit": "Where our DFT code holds a lanthanide's 4f shell in the core, it uses pslibrary's PAW files with an added f projector. That projector was set by agreement with VASP, so a repeat in VASP isn't wholly independent. "}, "run_times": ["melt and quench of 2 cells with the learned potential PET-MAD, 64 runs (164 atoms): 2,667 to 5,602 s each on 4 vCPUs (AMD EPYC, Intel Xeon).", "r²SCAN relaxation in our DFT code, 127 runs (164 atoms): 112 to 2,844 s each on 16 vCPUs (AMD EPYC, Intel Xeon).", "HSE06 single point in our DFT code, 4 runs (164 atoms): 563 to 2,771 s each on 16 vCPUs (AMD EPYC, Intel Xeon)."]}